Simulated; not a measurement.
{"formula": "Li2Ag4InGa", "space_group": "P4/mmm", "property": "orbital make-up of the electronic states", "method": {"name": "r²SCAN, with Löwdin's projections of the states", "program": "our DFT code", "known_error": "In our tests on 61 crystals, our DFT code and VASP agreed within 0.05 eV on a centre and 1 point on a share nine times in ten, but another choice of orbitals often changes a share by 10 to 60% of itself, and typically moves a centre by 0.1 eV, or by 0.3 for an early metal's d and 0.7 for a metal's p."}, "notes": ["Our DFT code projects the states on free atoms' orbitals, made orthogonal by Löwdin's method, and our own script averages over energy, so counts and shares are approximate.", "A shell's centre is the mean energy of the middle 80% of its filled states, over all its element's atoms, and its marks are the means around their 10% and 90% points. Its count includes its share of the bonds, so a formally empty shell has one too.", "Energies are from the Fermi level, and states are counted down to −12 eV, or −17 for In 5s, In 5p, Ga 4s and Ga 4p. A shell may have gaps between its marks, so its centre is a mean and needn't be a level. Weight in a distant band can pull a mark far out, and the centre too.", "Densities of states are of both spins, and are converged to about 5%, except beside narrow peaks and in dips. Those at the Fermi level are averaged over about 0.1 eV, so beside a steep edge they take in its tail.", "The rest of the states lies in shells that aren't named, such as most elements' outer s, or in no orbital, as between the atoms. Most metals' empty p shells aren't projected on, so their neighbours' counts and shares take in part of that weight.", "These states are calculated without spin–orbit coupling, which would split In 5p."], "structure": {"cell": {"a": 4.451, "c": 6.741}, "sites": [["Li", "1a", 0, 0, 0], ["Li", "1d", 0.5, 0.5, 0.5], ["Ag", "4i", 0, 0.5, 0.2314], ["In", "1b", 0, 0, 0.5], ["Ga", "1c", 0.5, 0.5, 0]], "relaxed_in": "r²SCAN", "starting_structure": "a calculated one from the Open Quantum Materials Database"}, "values": {"filled_shells": {"Ag 4d": {"electrons_per_atom": 9.8, "centre_eV": -5.16, "lower_mark_eV": -6.0, "upper_mark_eV": -4.3}, "In 5s": {"electrons_per_atom": 1.4, "centre_eV": -5.95, "lower_mark_eV": -7.7, "upper_mark_eV": -1.5}, "In 5p": {"electrons_per_atom": 2.8, "centre_eV": -2.61, "lower_mark_eV": -5.9, "upper_mark_eV": -0.4}, "Ga 4s": {"electrons_per_atom": 1.4, "centre_eV": -6.69, "lower_mark_eV": -8.6, "upper_mark_eV": -1.5}, "Ga 4p": {"electrons_per_atom": 2.9, "centre_eV": -2.87, "lower_mark_eV": -6.0, "upper_mark_eV": -0.4}}, "states_at_the_fermi_level_per_eV_per_atom": 0.27, "mean_states_per_eV_per_atom_in_ranges_from_the_fermi_level": {"−1.5 to 0 eV": 0.3, "−0.3 to 0 eV": 0.27, "0 to 0.3 eV": 0.26, "0 to 1.5 eV": 0.22}, "shares_at_the_fermi_level_percent": {"In 5p": 30, "Ga 4p": 29, "Ag 4d": 10, "In 5s": 4, "Ga 4s": 4, "the rest": 23}, "states_at_the_fermi_level_per_eV_per_atom_of_its_element": {"Ag 4d": 0.056, "In 5s": 0.085, "In 5p": 0.64, "Ga 4s": 0.077, "Ga 4p": 0.64}}, "ground_state": {"method": "r²SCAN", "program": "our DFT code", "energy_above_hull_meV_per_atom": 0, "magnetic_order": "none"}, "notes_on_the_results": {"notes": ["Within 1.5 eV of the Fermi level the density of states, per eV and atom and averaged over about 0.1 eV, is highest (0.33) at −1.15 eV. Within 1.5 eV of the Fermi level it is lowest (0.18) at the upper end of that range."]}, "run_times": {"this_property": ["Our DFT code, r²SCAN single point with density of states (8 atoms, 384 k-points, 2,250-point k-mesh for the density of states): 19 s on 16 vCPUs (Intel Xeon)."]}}